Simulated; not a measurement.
{"formula": "RhPd2In3", "space_group": "P4/mmm", "property": "Bader charges", "method": {"name": "r²SCAN, with Bader's analysis of the density", "program": "our DFT code", "known_error": "In our tests on over 100 crystals, our DFT code's and VASP's mean charges of an element differed by 0.01 e in the median, and by about 0.3 e at most, in perchlorates, where our DFT code's match a calculation with all the electrons."}, "notes": ["Sites are numbered by element in the order of the structure's list, and are given only where an element's atoms differ by 0.05 e or more.", "A Bader charge is not an oxidation state: in a salt it's usually smaller, and in an alloy it also counts how the atoms share the space.", "Our own script averages the atoms' charges, and gives any maximum of the density on a bond between two like atoms of a non-metal or metalloid to those atoms.", "Electrons between the atoms, as in an electride, count as an atom's unless the density has a maximum there."], "caution": "The crystal's structure or ground state is in some doubt; see the notes after the results.", "structure": {"cell": {"a": 3.201, "c": 10.024}, "sites": [["Rh", "1a", 0, 0, 0], ["Pd", "2g", 0, 0, 0.3291], ["In", "1d", 0.5, 0.5, 0.5], ["In", "2h", 0.5, 0.5, 0.162]], "relaxed_in": "r²SCAN", "starting_structure": "a calculated one from the Alexandria database"}, "values": {"mean_charges_e": {"Rh": -0.7, "Pd": -0.61, "In": 0.64}, "charges_of_unlike_sites_e": {"In1": 0.6, "In2": 0.66}, "mean_basin_volumes_Å3": {"Rh": 18.3, "Pd": 18.4, "In": 15.9}}, "ground_state": {"method": "r²SCAN", "program": "our DFT code", "energy_above_hull_meV_per_atom": 14, "magnetic_order": "ferromagnetic", "kind_of_order_is_decided_in_this_method": false}, "notes_on_the_results": {"notes": ["The remaining notes are on the crystal's structure and ground state.", "The magnetic order is undecided, since the lowest states are too close to rank with confidence. DFT often gives a metal weak moments that the real one lacks, so this one's may not be real."]}, "run_times": {"this_property": ["Our DFT code, r²SCAN single point with Bader charges (6 atoms, 968 k-points, spin-polarised): 56 s on 4 vCPUs (AMD EPYC)."]}}